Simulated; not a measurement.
{"formula": "Zr2TiPd4As4", "space_group": "Pm", "property": "electric field gradients and quadrupole couplings", "method": {"name": "r²SCAN", "program": "dft", "known_error": "In our tests on 74 crystals, 83 quadrupole couplings of various elements lay typically 10% from the measured ones, and within 25% four times in five, though small ones can be far off."}, "notes": ["The gradients are for atoms at rest. Vzz is the tensor's principal value of largest size. A coupling is the size of eQVzz/h, for the isotope's tabulated quadrupole moment Q (Stone, IAEA, INDC(NDS)-0833, 2021). A site's number counts its element's sites in the structure's order."], "caution": "Some of these results are doubtful; see the notes after them.", "values": {"sites": {"Zr1": {"Vzz_1e21_V_per_m2": -3.38, "asymmetry": 0.09, "isotope": "91Zr", "quadrupole_coupling_size_MHz": 14.4, "highest_NQR_line_MHz": 4.3}, "Zr2": {"Vzz_1e21_V_per_m2": 4.38, "asymmetry": 0.85, "isotope": "91Zr", "quadrupole_coupling_size_MHz": 18.6, "highest_NQR_line_MHz": 5.06}, "Ti": {"Vzz_1e21_V_per_m2": -1.31, "asymmetry": 0.38, "isotope": "49Ti", "quadrupole_coupling_size_MHz": 7.85, "highest_NQR_line_MHz": 1.66}, "Pd1": {"Vzz_1e21_V_per_m2": null}, "Pd2": {"Vzz_1e21_V_per_m2": null}, "Pd3": {"Vzz_1e21_V_per_m2": null}, "Pd4": {"Vzz_1e21_V_per_m2": null}, "As1": {"Vzz_1e21_V_per_m2": -15.5, "asymmetry": 0.65, "Vzz_axis": "towards a neighbouring Zr", "isotope": "75As", "quadrupole_coupling_size_MHz": 117, "highest_NQR_line_MHz": 62.3}, "As2": {"Vzz_1e21_V_per_m2": -4.18, "asymmetry": 0.14, "Vzz_axis": "along b", "isotope": "75As", "quadrupole_coupling_size_MHz": 31.5, "highest_NQR_line_MHz": 15.8}, "As3": {"Vzz_1e21_V_per_m2": 6.14, "asymmetry": 0.84, "Vzz_axis": "at 31° to its shortest bond (to Pd)", "isotope": "75As", "quadrupole_coupling_size_MHz": 46.2, "highest_NQR_line_MHz": 25.6}, "As4": {"Vzz_1e21_V_per_m2": 10.5, "asymmetry": 0.12, "Vzz_axis": "towards a neighbouring Pd", "isotope": "75As", "quadrupole_coupling_size_MHz": 79.0, "highest_NQR_line_MHz": 39.6}}}, "structure": {"cell": {"a": 6.546, "b": 3.901, "c": 7.653, "beta": 90.15}, "sites": [["Zr", "1a", 0, 0, 0], ["Zr", "1b", 0.4309, 0.5, 0.4933], ["Ti", "1a", 0.509, 0, 0.868], ["Pd", "1a", 0.112, 0, 0.6219], ["Pd", "1a", 0.5986, 0, 0.2419], ["Pd", "1b", 0.3259, 0.5, 0.1221], ["Pd", "1b", 0.8171, 0.5, 0.7398], ["As", "1a", 0.1891, 0, 0.3062], ["As", "1a", 0.7114, 0, 0.5607], ["As", "1b", 0.23, 0.5, 0.8089], ["As", "1b", 0.7189, 0.5, 0.057]], "relaxed_in": "r²SCAN", "starting_structure": "a calculated one from the Open Quantum Materials Database"}, "ground_state": {"method": "r²SCAN", "program": "dft", "energy_above_hull_meV_per_atom": 6, "magnetic_order": "none"}, "notes_on_the_results": {"notes": ["In 10²¹ V/m², Vzz comes out as −3.52 (asymmetry 0.23) at Pd1, −2.53 (asymmetry 0.03) at Pd2, +2.81 (asymmetry 0.10) at Pd3 and +2.02 (asymmetry 0.63) at Pd4. That isn't given as a value, since it's what is left of large parts that cancel, on which our codes have disagreed.", "By Löwdin's projections, As1's p orbital along the axis of Vzz holds 1.35 electrons, and the two across it 1.20 each on average; As3's p orbital along the axis of Vzz holds 1.27 electrons, and the two across it 1.31 each on average; As4's p orbital along the axis of Vzz holds 1.22 electrons, and the two across it 1.31 each on average. These counts move charge from anions to cations, so they compare only between sites with like neighbours, and to about 0.03 electron. In our tests an imbalance of under 0.2 electron followed the gradient poorly.", "At Zr1, Zr2 and Ti, a coarser mesh of k-points may change the gradient by up to a quarter, or by 0.04 × 10²¹ V/m² where it is small.", "Where the asymmetry is near 1, Vzz's sign and axis say little."]}, "run_times": {"this_property": ["r²SCAN single point with electric field gradients, 2 runs (11 atoms): 23 s (450 k-points) and 37 s (924 k-points) on 16 vCPUs (AMD EPYC).", "r²SCAN single point (11 atoms, 450 k-points): 42 s on 16 vCPUs (AMD EPYC).", "Together these used 27 vCPU-minutes."]}}